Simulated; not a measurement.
{"formula": "YIrAl2", "space_group": "Cmcm", "property": "plasma frequency and Fermi velocity", "method": {"name": "r²SCAN", "program": "The DFT code and BoltzTraP2 26.3.1", "known_error": "In our tests on 28 metals, its plasma frequencies missed the measured ones by 13% in the median and were mostly too high, most of all in the magnets Fe and FeSn, at 1.7 and 2.6 times the measured."}, "notes": ["BoltzTraP2 interpolated the bands from 630 irreducible k-points. The sums over the Fermi surface are at 300 K, without spin–orbit coupling. The plasma frequency is Drude's, unscreened. All electrons are taken to have one mean free path λ, which isn't calculated. Correlations that make electrons heavier are left out."], "structure": {"cell": {"a": 4.161, "b": 10.281, "c": 7.129}, "sites": [["Y", "4c", 0, 0.0642, 0.25], ["Ir", "4c", 0, 0.7852, 0.25], ["Al", "8f", 0, 0.3411, 0.0559]], "relaxed_in": "r²SCAN", "starting_structure": "a calculated one from the Open Quantum Materials Database"}, "values": {"plasma_frequency_eV": 4.1, "rms_fermi_velocity_1e5_m_per_s": 4.49, "resistivity_times_mean_free_path_1e-16_ohm_m2": 14.0, "lowest_plasma_frequency_eV": 3.42, "highest_plasma_frequency_eV": 4.66, "resistivity_times_mean_free_path_along_best_axis_1e-16_ohm_m2": 11.4, "resistivity_times_mean_free_path_along_worst_axis_1e-16_ohm_m2": 18.1}, "ground_state": {"method": "r²SCAN", "program": "dft", "energy_above_hull_meV_per_atom": 38, "magnetic_order": "none"}, "notes_on_the_results": {"notes": ["The plasma frequency is 4.66 eV along a, 4.13 along c and 3.42 along b, with a root mean square of 4.10. On their own k-mesh, these sums have 0.61 states per eV and atom at the Fermi level.", "The resistivity times λ is 11.4 × 10⁻¹⁶ Ω m² along a, 14.1 along c and 18.1 along b, with a harmonic mean of 14.0."]}, "run_times": {"this_property": ["r²SCAN single point with band energies (8 atoms, 288 k-points, bands at 102 k-points): 19 s on 4 vCPUs (AMD EPYC).", "r²SCAN single point with band energies, 4 runs (8 atoms, 288 k-points): from 6 s (bands at 320 k-points) to 11 s (bands at 630 k-points) on 16 vCPUs (AMD EPYC), summing to 32 s.", "BoltzTraP2, band interpolation and Boltzmann transport, 3 runs (8 atoms, 5 bands): from 7 s (102 irreducible k-points) to 8 s (630 irreducible k-points) on 4 vCPUs (AMD EPYC), summing to 23 s.", "Together these used 11 vCPU-minutes."]}}